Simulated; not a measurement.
{"formula": "UB2", "space_group": "P6/mmm", "property": "relaxed structure and ground state", "method": {"name": "AM05", "program": "VASP 6.6.1", "in_general": "The crystal is relaxed with density functional theory in VASP, a plane-wave PAW code, using AM05, a GGA functional, with spin. DFT starts from a learned potential's guess (PET-MAD or PET-OMat) where that lies near the starting structure, and from the starting structure too where the guess goes far. A few collinear magnetic orders are tried wherever a moment survives, and the relaxation keeps the starting symmetry unless such an order lowers it. All this is at 0 K, for perfectly ordered crystals, without zero-point energy, spin–orbit coupling, a Hubbard U or long-range dispersion forces. VASP gives the energies, forces and stresses, and our own optimiser moves the atoms and the cell, with the stress corrected for the finite cutoff.", "caveats": ["Spin–orbit coupling, which is left out, splits the 5f bands of uranium, and DFT can miss strong correlation in them, so the real states at the Fermi level may be quite different."]}, "notes": ["Uranium has no stable isotope, so this crystal is radioactive."], "values": {"volume_Å3_per_atom": 10.65, "density_g_per_cm3": 13.5, "formation_energy_eV_per_atom": -0.611, "band_gap_eV": 0.0, "magnetic_order": "none"}, "structure": {"cell": {"a": 3.05, "c": 3.964}, "sites": [["U", "1a", 0, 0, 0], ["B", "2d", "1/3", "2/3", 0.5]], "relaxed_in": "AM05", "starting_structure": "a measured one from the Crystallography Open Database", "before_relaxation": {"space_group": "P6/mmm", "cell": {"a": 3.13, "c": 3.989}, "sites": [["U", "1a", 0, 0, 0], ["B", "2d", "1/3", "2/3", 0.5]]}}, "measured": ["Measured at an unlisted temperature: a = 3.130 Å and c = 3.989 Å (Toth et al., Monatshefte für Chemie - Chemical Monthly, 1961; COD 1510847). The relaxed volume is 5.6% smaller."], "notes_on_the_results": {"notes": ["Relaxed UB₂: space group P6/mmm, 3 atoms in the primitive cell, 10.65 Å³ per atom, 13.50 g/cm³", "Neighbours: U has 12 B at 2.65 Å and 6 U at 3.05 Å. B has 3 B at 1.76 Å and 6 U at 2.65 Å.", "Formation energy: −0.611 eV per atom, from α-U (space group Cmcm) and α-rhombohedral B (space group R-3m).", "Magnetism: no moments. No lower state came from starting with parallel spins.", "Band gap (AM05): none, so it is a metal. The density of states at the Fermi level, averaged over about 0.1 eV, is 0.76 per eV per atom. Spin–orbit coupling, which is left out, splits the 5f bands of uranium, and DFT can miss strong correlation in them, so the real states at the Fermi level may be quite different."]}, "run_times": {"this_calculation": ["VASP, AM05 single point, 3 runs (3 atoms, light settings): from 10 s (180 k-points, spin-polarised) to 21 s (968 k-points, spin-polarised) on 16 vCPUs, summing to 43 s.", "The learned potential PET-OMat, finite-difference Hessian to precondition DFT's relaxation, 2 runs (3 atoms): 9 to 12 s each on 4 vCPUs (AMD EPYC).", "VASP, AM05 relaxation, 2 runs (3 atoms): 26 s (800 k-points, 4 steps) and 58 s (4,046 k-points, 3 steps) on 16 vCPUs.", "VASP, AM05 single point with band energies (3 atoms, 1,690 k-points, bands at 255 k-points): 13 s on 16 vCPUs (Intel Xeon).", "Together these used 39 vCPU-minutes."]}}